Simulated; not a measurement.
{"formula": "CrSbSe3", "space_group": "Pnma", "property": "surface energy and band edges", "of": {"face": "(1 0 1)", "termination": "Sb, with half a plane of Se at 0.99 Å and Se at 2.17 Å beneath it as cut"}, "method": {"name": "r²SCAN+rVV10 on a slab, with HSE06 for the band edges that are marked so", "program": "dft", "known_error": "Magnets with a gap are untested, and on ten faces of other crystals ionisation energies were on average 0.8 eV too low in r²SCAN and 0.4 eV off in HSE06, and up to 1.7 and 1.1 too low."}, "notes": ["The slab was started in the crystal's magnetic order, and no other was tried at the face.", "The band edges are the crystal's own, and leave out the face's states in the gap.", "Layers, chains or molecules can stay where the learned potential left them, with forces under the limit, so the outer atoms' moves are unsure.", "The moments are sizes, for each element's outermost atoms, however deep those lie. Each is within a sphere whose radius is about 0.4 of its atom's shortest bond, so a change in that bond at the face changes the value by that alone.", "The cut isn't flat, but goes round some atoms.", "The cut breaks only long contacts, 16.2 Sb–Se (3.14 to 3.27 Å) per nm², for the two new faces together.", "The slab's atoms weren't shaken in DFT, so any distortion that orders the orbitals at the face may have been missed. In our tests with a U on six faces whose ions have a choice of orbitals, shaking lowered two surface energies, by 12 and 23%.", "The slab is bare and stoichiometric. A learned potential (PET-OMat) chose its cut and starting positions, from which r²SCAN+rVV10 relaxed it, with its middle held. A reconstruction may have been missed.", "The values leave out spin–orbit coupling.", "The remaining notes are on the crystal's structure and ground state.", "Without a U, the gap in r²SCAN+rVV10 of a compound with moments on an open d shell can be several times too narrow.", "r²SCAN+rVV10 can choose the wrong magnetic order, or give one to a crystal that really has none."], "caution": "Some of these results are doubtful; see the notes after them.", "values": {"surface_energy_J_per_m2": 0.45, "ionisation_energy_eV": 4.24, "electron_affinity_eV": 3.38, "ionisation_energy_hse06_eV": 4.38, "electron_affinity_hse06_eV": 3.14, "gap_at_face_eV": 0.39, "empty_surface_states_below_conduction_bottom_eV": 0.46, "tensile_surface_stress_averaged_over_directions_N_per_m": 0.3, "outer_atoms_move_out_from_slab_middle_A": {"Sb": -0.25}, "moment_within_spheres_of_topmost_atoms_μB": {"Cr": 2.94}, "their_moment_within_spheres_in_the_crystal_μB": {"Cr": 2.91}}, "structure": {"cell": {"a": 9.248, "b": 3.802, "c": 13.365}, "sites": [["Cr", "4c", 0.1568, 0.25, 0.0442], ["Sb", "4c", 0.0295, 0.25, 0.6583], ["Se", "4c", 0.1729, 0.25, 0.4837], ["Se", "4c", 0.286, 0.25, 0.2128], ["Se", "4c", 0.4991, 0.25, 0.6076]], "relaxed_in": "r²SCAN+rVV10", "starting_structure": "a calculated one from the Materials Project", "slab": {"atoms": 60, "thickness_A": 22.8, "surface_cell": {"a": 3.8, "b": 16.25, "gamma": 90.0}}}, "ground_state": {"method": "r²SCAN+rVV10", "program": "dft", "energy_above_hull_meV_per_atom": 0, "magnetic_order": "ferromagnetic"}, "notes_on_the_results": {"notes": ["Those differ slightly, which adds to the error of any difference between the runs, and can by itself fail a check."]}, "run_times": {"this_property": ["The learned potential PET-OMat, first guess at the structure, which DFT may not use (20 atoms): 10 s on 4 vCPUs (AMD EPYC).", "The learned potential PET-OMat, screening and relaxations of candidate slabs, 4 runs: from 63 s (at most 96 atoms, 1 face) to 5.6 min (at most 96 atoms, 13 faces) on 16 vCPUs, summing to 11 min.", "r²SCAN+rVV10 relaxation in a fixed cell, 6 runs (spin-polarised, cell with vacuum): from 41 s (20 atoms, 18 k-points, 6 steps) to 3.6 min (60 atoms, 12 k-points, 5 steps) on 16 vCPUs (AMD EPYC), summing to 12 min.", "r²SCAN+rVV10 single point, 11 runs (spin-polarised): from 20 s (40 atoms, 5 k-points, cell with vacuum) to 3.6 min (60 atoms, 16 k-points, cell with vacuum) on 16 vCPUs, summing to 16 min.", "r²SCAN+rVV10 single point (20 atoms, 10 k-points, spin-polarised, cell with vacuum): 39 s on 4 vCPUs (AMD EPYC).", "r²SCAN+rVV10 single point with band energies, 4 runs (spin-polarised): from 12 s (20 atoms, 48 k-points, bands at 1 k-point) to 6.1 min (60 atoms, 24 k-points, bands at 21 k-points, cell with vacuum) on 16 vCPUs (AMD EPYC), summing to 13 min.", "r²SCAN+rVV10 single point with band energies (20 atoms, 24 k-points, bands at 1 k-point, spin-polarised): 39 s on 4 vCPUs (AMD EPYC).", "HSE06 single point with band energies (20 atoms, 24 k-points, bands at 5 k-points, spin-polarised): 2.8 min on 32 vCPUs (Intel Xeon).", "PBEsol+U single point (20 atoms, 6 k-points, spin-polarised): 15 s on 4 vCPUs (AMD EPYC).", "HSE06 single point (20 atoms, 24 k-points, spin-polarised): 4.5 min on 32 vCPUs (AMD EPYC).", "HSE06 single point, 3 runs (spin-polarised, cell with vacuum): from 1.9 min (20 atoms, 10 k-points) to 11 min (40 atoms, 10 k-points) on 16 vCPUs (AMD EPYC), summing to 17 min.", "Together these used 22 vCPU-hours.", "These runs were for 3 cuts of its faces together."]}}